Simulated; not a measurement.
{"formula": "SrZnB2O5", "space_group": "C2", "property": "relaxed structure and formation energy", "method": {"name": "r²SCAN", "program": "dft", "known_error": "On oxides and halides in our tests, it missed measured formation enthalpies by 0.07 eV per atom and volumes by 1% on average. Its competing phases and elements may have used any of our builds. Put on one zero, their energies agreed within 0.13 meV per atom in nine of ten, but about one magnetic run in fifty ended in another state."}, "notes": ["A learned potential took the relaxation's first steps, and DFT finished it. No distortion of lower symmetry was looked for, except any that an order of spins or orbitals brings, so the crystal may be unstable against one.", "The hull is built from a list of measured and predicted phases of these elements, in the same method. Most of those were relaxed by a learned potential and then loosely by DFT, which in a few left the potential's cell as it was.", "A label such as O1 counts that element's sites, in the structure's order.", "Our list of phases has no other structure of this formula, so none was compared.", "The gap in r²SCAN is typically 20 to 30% too narrow, by our tests."], "values": {"formation_energy_eV_per_atom": -2.614, "energy_above_hull_meV_per_atom": 23, "cohesive_energy_eV_per_atom": 5.93, "band_gap_eV": 4.26, "gap_is_direct": false, "least_direct_gap_eV": 4.73, "density_g_per_cm3": 3.97, "volume_Å3_per_atom": 11.82, "magnetic_order": "none", "dimensions_of_bonding": 3, "is_polar": true, "nearest_neighbours_Å": {"B–O": 1.36, "Zn–O": 1.95, "Sr–O": 2.56}, "neighbours": {"Sr": "10 O at 2.56 to 3.05 Å", "Zn": "4 O (2 at 1.95 and 2 at 1.97 Å) [ZnO₄, with angles of 94, 97, 110 and 134°]", "B": "3 O (2 at 1.36 and 1 at 1.42 Å)", "O1": "2 B at 1.42 Å (129° apart) and 2 Sr at 2.82 Å", "O2": "1 B at 1.36 Å, 1 Zn at 1.95 Å (B–O–Zn 112°) and 2 Sr at 2.68 and 3.05 Å", "O3": "1 B at 1.36 Å, 1 Zn at 1.97 Å (B–O–Zn 121°) and 2 Sr at 2.56 and 2.64 Å"}, "shortest_distances_of_other_pairs_Å": {"Sr–B": 3.16, "Sr–Zn": 3.5, "Sr–Sr": 3.82, "Zn–Zn": 3.82}, "lowest_mixture_of_other_formulas": [{"formula": "SrB2O4", "space_group": "P2_1/c", "share_of_atoms": 0.778, "formation_energy_eV_per_atom": -2.923, "structure_is_by_analogy": true}, {"formula": "ZnO", "space_group": "P6_3mc", "share_of_atoms": 0.222, "formation_energy_eV_per_atom": -1.636, "structure_is_from": "the Materials Project"}], "energy_above_that_mixture_meV_per_atom": 23}, "structure": {"cell": {"a": 6.214, "b": 9.062, "c": 3.816, "beta": 98.05}, "sites": [["Sr", "2a", 0, 0, 0], ["Zn", "2b", 0, 0.4157, 0.5], ["B", "4c", 0.1789, 0.7046, 0.3702], ["O", "2b", 0, 0.7716, 0.5], ["O", "4c", 0.1991, 0.2922, 0.8123], ["O", "4c", 0.226, 0.5591, 0.4235]], "relaxed_in": "r²SCAN", "before_relaxation": {"source": "a calculated one, made by putting other elements into a structure from the Materials Project or the Crystallography Open Database and relaxing it with the learned potential PET-OMat", "space_group": "C2", "cell": {"a": 6.243, "b": 9.199, "c": 3.942, "beta": 98.21}, "sites": [["Sr", "2a", 0, 0, 0], ["Zn", "2b", 0, 0.4211, 0.5], ["B", "4c", 0.1793, 0.7075, 0.3715], ["O", "2b", 0, 0.7724, 0.5], ["O", "4c", 0.2009, 0.2971, 0.8051], ["O", "4c", 0.2283, 0.563, 0.4179]]}}, "notes_on_the_results": {"notes": ["Through its 10 O, Sr shares faces with 2 Sr, edges with 2 Zn and 4 B, and corners with 4 Sr, 4 Zn and 4 B. Through its 4 O, Zn shares edges with 2 Sr, and corners with 4 Sr and 4 B. Through its 3 O, B shares edges with 2 Sr, and corners with 2 Sr, 2 Zn and 1 B (B–O–B 129°).", "The formation energy is relative to fcc Sr (ferromagnetic in r²SCAN, unlike the real metal; the moments lower that metal by about 8 meV per Sr atom), hcp Zn, α-rhombohedral B and O₂ molecules.", "The SrB₂O₄ in the mixture lies 7 meV per atom below a measured form, which is in space group Pbcn (COD 2004652).", "No moments survive from a start with parallel spins.", "The band gap is indirect, from a point near k = (0.68, 0, −0.31) to Γ. The least direct gap lies at Γ. Here k is in the reciprocal axes of the conventional cell."]}, "run_times": {"relaxation_and_ground_state": ["r²SCAN single point, 2 runs (9 atoms): 17 s (360 k-points) and 18 s (96 k-points, spin-polarised) on 4 vCPUs (Intel Xeon Platinum 8488C).", "r²SCAN relaxation (9 atoms, 96 k-points, 6 steps): 16 s on 4 vCPUs (Intel Xeon 6975P-C).", "r²SCAN single point with band energies, 3 runs (9 atoms, 96 k-points): from 5 s (bands at 20 k-points) to 18 s (bands at 161 k-points) on 4 vCPUs, summing to 29 s.", "Together these used 5.3 vCPU-minutes."]}}